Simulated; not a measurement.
{"formula": "Ba6Ag2N", "space_group": "P2_1/c", "property": "surface energy and work function", "of": {"face": "(1 0 -2)", "termination": "Ba, with Ba at 0.65 Å and Ag at 0.82 Å beneath it as cut"}, "method": {"name": "r²SCAN on a slab", "program": "dft"}, "notes": ["The cut breaks 6.9 Ba–Ag (3.53 to 3.94 Å) bonds per nm², for the two new faces together.", "The slab is bare and stoichiometric. A learned potential (PET-OMat) chose its cut and starting positions, from which r²SCAN relaxed it.", "The remaining notes are on the crystal's structure and ground state.", "r²SCAN can give a metal moments that are too large, or that the real one lacks, and can choose the wrong order."], "caution": "Some of these results are doubtful; see the notes after them.", "values": {"surface_energy_J_per_m2": null, "work_function_eV": null}, "structure": {"cell": {"a": 7.83, "b": 8.474, "c": 13.491, "beta": 124.76}, "sites": [["Ba", "4e", 0.1291, 0.0259, 0.2345], ["Ba", "4e", 0.2165, 0.7131, 0.0522], ["Ba", "4e", 0.3444, 0.1681, 0.0532], ["Ag", "4e", 0.2854, 0.0932, 0.748], ["N", "2a", 0, 0, 0]], "relaxed_in": "r²SCAN", "starting_structure": "a calculated one from the Alexandria database", "slab": {"atoms": 36, "thickness_A": 12.7, "surface_cell": {"a": 8.47, "b": 13.65, "gamma": 90.0}}}, "ground_state": {"method": "r²SCAN", "program": "dft", "energy_above_hull_meV_per_atom": 14, "magnetic_order": "ferromagnetic", "kind_of_order_is_decided_in_this_method": false}, "notes_on_the_results": {"notes": ["More than 3.5 Å below the face, neighbouring atoms move 1.2 Å against each other as the slab relaxes, so it may no longer be a piece of this crystal. So its figures are unreliable, and none is given as a value.", "The remaining notes are on the crystal's structure and ground state.", "The magnetic order is undecided, since a rougher run with opposed spins, which are slight within the atomic spheres, ended near or below parallel spins and wasn't followed up.", "A distortion to a lower symmetry shifts atoms by up to 0.03 Å, which is averaged out in the structure that is given."], "on_the_method": {"known_error": "None applies, since it gives no value."}}, "run_times": {"this_property": ["The learned potential PET-OMat, first guess at the structure, which DFT may not use (18 atoms): 9 s on 4 vCPUs (AMD EPYC).", "The learned potential PET-OMat, screening and relaxations of candidate slabs, 3 runs (at most 96 atoms): from 70 s (1 face) to 6.4 min (13 faces) on 16 vCPUs (AMD EPYC), summing to 9.0 min.", "r²SCAN relaxation in a fixed cell, 5 runs (spin-polarised, cell with vacuum): from 15 min (18 atoms, 25 k-points, 6 steps) to 39 min (36 atoms, 15 k-points, 6 steps) on 16 vCPUs (Intel Xeon), summing to 2.3 h.", "r²SCAN single point, 9 runs (spin-polarised): from 3.2 min (18 atoms, 49 k-points, cell with vacuum) to 24 min (36 atoms, 35 k-points, cell with vacuum) on 16 vCPUs, summing to 92 min.", "Together these used 64 vCPU-hours.", "These runs were for 5 cuts of its faces together."]}}